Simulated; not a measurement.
{"formula": "La2NiPd3Sb4", "space_group": "P-4m2", "property": "Bader charges", "method": {"name": "r²SCAN, with Bader's analysis of the density", "program": "our DFT code", "known_error": "In our tests on over 100 crystals, our DFT code's and VASP's mean charges of an element differed by 0.01 e in the median, and by about 0.3 e at most, in perchlorates, where our DFT code's match a calculation with all the electrons."}, "notes": ["Sites are numbered by element in the order of the structure's list, and are given only where an element's atoms differ by 0.05 e or more.", "A Bader charge is not an oxidation state: in a salt it's usually smaller, and in an alloy it also counts how the atoms share the space.", "Our own script averages the atoms' charges, and gives any maximum of the density on a bond between two like atoms of a non-metal or metalloid to those atoms.", "Electrons between the atoms, as in an electride, count as an atom's unless the density has a maximum there.", "The values leave out spin–orbit coupling."], "structure": {"cell": {"a": 4.625, "c": 10.489}, "sites": [["La", "2g", 0, 0.5, 0.2364], ["Ni", "1a", 0, 0, 0], ["Pd", "1b", 0.5, 0.5, 0], ["Pd", "2g", 0, 0.5, 0.6298], ["Sb", "1c", 0.5, 0.5, 0.5], ["Sb", "1d", 0, 0, 0.5], ["Sb", "2g", 0, 0.5, 0.8789]], "relaxed_in": "r²SCAN", "starting_structure": "a calculated one from the Alexandria database"}, "values": {"mean_charges_e": {"La": 1.6, "Ni": -0.3, "Pd": -0.76, "Sb": -0.16}, "charges_of_unlike_sites_e": {"Pd1": -0.71, "Pd2": -0.79, "Sb1": -0.01, "Sb2": -0.02, "Sb3": -0.29}, "mean_basin_volumes_Å3": {"La": 23.4, "Ni": 16.2, "Pd": 21.0, "Sb": 24.5}}, "ground_state": {"method": "r²SCAN", "program": "our DFT code", "energy_above_hull_meV_per_atom": 42, "magnetic_order": "none"}, "run_times": {"this_property": ["Our DFT code, r²SCAN single point with Bader charges (10 atoms, 384 k-points): 77 s on 4 vCPUs (AMD EPYC)."]}}